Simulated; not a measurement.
{"formula": "SrFe2AsN", "space_group": "Cmcm", "property": "band gap", "method": {"name": "HSE06, without phonons or spin–orbit coupling", "program": "dft", "known_error": "In our tests HSE06 left no gap in two magnets that are measured to have one of about 1 eV or more."}, "notes": ["The calculation keeps the crystal's symmetry, so it could miss a gap that needs orbitals or charges to order, or atoms to pair.", "The remaining notes are on the crystal's structure and ground state.", "r²SCAN can give a metal moments that are too large, or that the real one lacks, and can choose the wrong order."], "caution": "The crystal's structure or ground state is in some doubt; see the notes after the results.", "values": {"band_gap_eV": 0.0}, "structure": {"cell": {"a": 3.797, "b": 11.11, "c": 7.375}, "sites": [["Sr", "4c", 0, 0.4582, 0.25], ["Fe", "8f", 0, 0.1625, 0.0503], ["As", "4c", 0, 0.7317, 0.25], ["N", "4a", 0, 0, 0]], "relaxed_in": "r²SCAN", "starting_structure": "a calculated one, made by putting other elements into a structure from the Materials Project or the Crystallography Open Database and relaxing it with the learned potential PET-OMat"}, "ground_state": {"method": "r²SCAN", "program": "dft", "energy_above_hull_meV_per_atom": 37, "band_gap_eV": 0.0, "magnetic_order": "antiferromagnetic"}, "notes_on_the_results": {"notes": ["The bands touch, cross or nearly do, so any gap is under 0.05 eV.", "The band edges aren't followed once the gap has closed, so how far the bands overlap or have crossed is unknown.", "The remaining notes are on the crystal's structure and ground state.", "The ground state's bands, in r²SCAN, touch or overlap only slightly, and that functional can close a real gap."]}, "run_times": {"this_property": ["HSE06 single point with band energies (20 atoms, 48 k-points, bands at 2 k-points, spin-polarised): 89 s on 16 vCPUs (AMD EPYC).", "HSE06 single point with band energies (20 atoms, 48 k-points, bands at 2 k-points, spin-polarised): 73 s on 32 vCPUs (AMD EPYC).", "PBEsol+U single point, 2 runs (20 atoms, 8 k-points, spin-polarised): 11 s each on 4 vCPUs.", "PBEsol+U search for the lowest filling of the orbitals (20 atoms, 8 k-points, spin-polarised, light settings): 71 s on 4 vCPUs (Intel Xeon).", "Together these used 69 vCPU-minutes."]}}